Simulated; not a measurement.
{"series": "The Ir adatom on Ir (fcc)", "what_changes": "the face", "about": "These values are gathered from the members' own records, and the series may have further members that aren't given here. A pair of members is compared in the methods that have both. The methods disagree on it if two put it in opposite orders, each by more than any stated margin, and it's otherwise too close to tell if one is within that margin. Signs are counted likewise. A percentage is null where the mean size is within the margin. Agreement between methods doesn't show that they're right.", "quantities": [{"quantity": "its migration barrier in the easiest direction, in eV", "methods_and_checks": ["Plane-wave DFT, on the structures of each member's meta-GGA, which began from a learned potential's search. PBEsol and RPBE are single points. A migration barrier is the highest saddle of the lowest route found on which the defect advances without end, over the lowest form that has the same atoms, which needn't lie on that route. The faces are bare and relaxed, and are ideal cuts unless a note says otherwise. A plane's energy here is the mean of an ideal cut's two sides, so a single face of another plane can be lower. This method missed its lab check. The main method differed from 11 measured barriers of a metal's own adatom, on faces of Al, Cu, Ir, Rh and W, by 22% on average (9 too high), and gave no value for 1 more. Our limit for passing is 20%. Vacancies, formation energies and compounds' faces are unchecked."], "members": [{"member": "(100)", "note": "Its cell has 175 sites.", "r²SCAN": 0.45, "PBEsol": 0.67, "RPBE": 0.48}, {"member": "(110)"}, {"member": "(111)", "note": "Its cell has 150 sites. The search found other magnetic states, lower by up to 0.10 eV in r²SCAN. Their energies are used, but their structures weren't relaxed again. r²SCAN tends to overstate metals' magnetism.", "r²SCAN": 0.35, "PBEsol": 0.41, "RPBE": 0.37}, {"member": "(210)"}, {"member": "(311)", "note": "Its cell has 165 sites.", "r²SCAN": 1.04, "PBEsol": 1.05, "RPBE": 0.95}, {"member": "(331)", "note": "Its cell has 180 sites. Some of its structures, but not all, have moments on the slab's held underside, and their magnetism lowers them by up to 0.06 eV in r²SCAN. So that much of its energies' differences may not be the defect's own.", "r²SCAN": 1.07, "PBEsol": 1.12, "RPBE": 0.97}]}, {"quantity": "its activation energy in the easiest direction, with its effective formation from the bulk at the exact composition, in eV", "methods_and_checks": ["Plane-wave DFT, on the structures of each member's meta-GGA, which began from a learned potential's search. PBEsol and RPBE are single points. A migration barrier is the highest saddle of the lowest route found on which the defect advances without end, over the lowest form that has the same atoms, which needn't lie on that route. The faces are bare and relaxed, and are ideal cuts unless a note says otherwise. A plane's energy here is the mean of an ideal cut's two sides, so a single face of another plane can be lower. This method missed its lab check. The main method differed from 11 measured barriers of a metal's own adatom, on faces of Al, Cu, Ir, Rh and W, by 22% on average (9 too high), and gave no value for 1 more. Our limit for passing is 20%. Vacancies, formation energies and compounds' faces are unchecked."], "members": [{"member": "(100)", "note": "Its cell has 175 sites.", "r²SCAN": 1.16, "PBEsol": 1.63, "RPBE": 1.13}, {"member": "(110)"}, {"member": "(111)", "note": "Its cell has 150 sites. The search found other magnetic states, lower by up to 0.10 eV in r²SCAN. Their energies are used, but their structures weren't relaxed again. r²SCAN tends to overstate metals' magnetism.", "r²SCAN": 2.18, "PBEsol": 2.46, "RPBE": 1.98}, {"member": "(311)", "note": "Its cell has 165 sites.", "r²SCAN": 1.46, "PBEsol": 1.54, "RPBE": 1.31}, {"member": "(331)", "note": "Its cell has 180 sites. Some of its structures, but not all, have moments on the slab's held underside, and their magnetism lowers them by up to 0.06 eV in r²SCAN. So that much of its energies' differences may not be the defect's own.", "r²SCAN": 1.88, "PBEsol": 1.98, "RPBE": 1.71}]}]}